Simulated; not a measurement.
{"formula": "Cs3PtO4", "space_group": "I4/mmm", "property": "orbital make-up of the electronic states", "method": {"name": "r²SCAN, with Löwdin's projections of the states", "program": "our DFT code", "known_error": "In our tests on 61 crystals, our DFT code and VASP agreed within 0.05 eV on a centre and 1 point on a share nine times in ten, but another choice of orbitals often changes a share by 10 to 60% of itself, and typically moves a centre by 0.1 eV, or by 0.3 for an early metal's d and 0.7 for a metal's p."}, "notes": ["Our DFT code projects the states on free atoms' orbitals, made orthogonal by Löwdin's method, and our own script averages over energy, so counts and shares are approximate.", "A shell's centre is the mean energy of the middle 80% of its filled states, over all its element's atoms, and its marks are the means around their 10% and 90% points. Its count includes its share of the bonds, so a formally empty shell has one too.", "What a shell has below the lowest energy that is counted, as in the 2s bands of N, O and F, is left out, so its count can be short.", "Energies are from the valence-band top, and states are counted down to −12 eV, or −17 for Cs 5p. A shell may have gaps between its marks, so its centre is a mean and needn't be a level. Weight in a distant band can pull a mark far out, and the centre too.", "The shares of the highest filled and the lowest empty state are means over any states that are degenerate with them. Those within 0.3 eV can differ, since a flatter band nearby can outweigh that state.", "The rest of the states lies in shells that aren't named, such as most elements' outer s, or in no orbital, as between the atoms. Most metals' empty p shells aren't projected on, so their neighbours' counts and shares take in part of that weight.", "The empty d shell of Cs isn't projected on, so the other atoms' shares take in part of that weight.", "These states are calculated without spin–orbit coupling, which would split Cs 5p and Pt 5d.", "The remaining notes are on the crystal's structure and ground state.", "The magnetic orders were compared without spin–orbit coupling, which is strong on Pt, and can change which is lowest.", "r²SCAN can choose the wrong magnetic order, or give one to a crystal that really has none."], "caution": "The crystal's structure or ground state is in some doubt; see the notes after the results.", "values": {"filled_shells": {"Cs 5p": {"electrons_per_atom": 5.9, "centre_eV": -7.85, "lower_mark_eV": -8.6, "upper_mark_eV": -6.9}, "Pt 5d": {"electrons_per_atom": 7.4, "centre_eV": -4.4, "lower_mark_eV": -6.1, "upper_mark_eV": -1.2}, "O 2p": {"electrons_per_atom": 5.0, "centre_eV": -2.29, "lower_mark_eV": -5.6, "upper_mark_eV": -0.5}}, "shares_within_0.3_eV_of_the_valence_band_top_percent": {"O 2p": 77, "Pt 5d": 18, "the rest": 4}, "shares_within_0.3_eV_of_the_conduction_band_bottom_percent": {"O 2p": 62, "Pt 5d": 32, "the rest": 6}, "shares_of_the_highest_filled_state_percent": {"O 2p": 74, "Pt 5d": 23, "the rest": 4}, "shares_of_the_lowest_empty_state_percent": {"O 2p": 61, "Pt 5d": 30, "the rest": 8}}, "structure": {"cell": {"a": 6.858, "c": 7.839}, "sites": [["Cs", "2a", 0, 0, 0], ["Cs", "4d", 0, 0.5, 0.25], ["Pt", "2b", 0, 0, 0.5], ["O", "8h", 0.3055, 0.3055, 0]], "relaxed_in": "r²SCAN", "starting_structure": "a calculated one from the Alexandria database"}, "ground_state": {"method": "r²SCAN", "program": "our DFT code", "energy_above_hull_meV_per_atom": 0, "magnetic_order": "antiferromagnetic"}, "notes_on_the_results": {"notes": ["The highest energy at which Cs 5p holds most of the states is −7.03 eV, and the next band begins 0.65 eV above that.", "The remaining notes are on the crystal's structure and ground state.", "Without a U, the gap in r²SCAN of a compound with moments on an open d shell can be several times too narrow."]}, "run_times": {"this_property": ["Our DFT code, r²SCAN single point with density of states (16 atoms, 100 k-points, 448-point k-mesh for the density of states, spin-polarised): 50 s on 16 vCPUs (Intel Xeon)."]}}